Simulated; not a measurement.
{"formula": "(NO2)ClO4", "space_group": "C2/c", "property": "relaxed structure and formation energy", "method": {"name": "r²SCAN+rVV10", "program": "dft", "known_error": "On crystals of molecules or chains in our tests, it missed measured formation enthalpies by 0.07 eV per atom and volumes by 3% on average. Its competing phases and elements may have used any of our builds. Put on one zero, their energies agreed within 0.13 meV per atom in nine of ten, but about one magnetic run in fifty ended in another state."}, "notes": ["A learned potential took the relaxation's first steps, and DFT finished it. No distortion of lower symmetry was looked for, except any that an order of spins or orbitals brings, so the crystal may be unstable against one.", "The hull is built from a list of measured and predicted phases of these elements, in the same method. Most of those were relaxed by a learned potential and then loosely by DFT, which in a few left the potential's cell as it was.", "The cohesive energy is relative to free atoms, and not to free molecules.", "A label such as O1 counts that element's sites, in the structure's order.", "The formation energy is relative to N₂ molecules, Cl₂ molecules and O₂ molecules.", "Our list of phases has no other structure of this formula, so none was compared.", "In a crystal of molecules, the gap in r²SCAN+rVV10 was typically 35 to 45% narrower than by G₀W₀ in our tests."], "structure": {"cell": {"a": 8.924, "b": 6.95, "c": 7.124, "beta": 113.81}, "sites": [["N", "4e", 0, 0.1666, 0.25], ["Cl", "4e", 0, 0.6801, 0.25], ["O", "8f", 0.0539, 0.1956, 0.6249], ["O", "8f", 0.134, 0.439, 0.8803], ["O", "8f", 0.1355, 0.1664, 0.2972]], "relaxed_in": "r²SCAN+rVV10", "before_relaxation": {"source": "a calculated one from the Materials Project", "space_group": "C2/c", "cell": {"a": 8.981, "b": 6.996, "c": 7.16, "beta": 112.26}, "sites": [["N", "4e", 0, 0.1666, 0.25], ["Cl", "4e", 0, 0.6805, 0.25], ["O", "8f", 0.0512, 0.1962, 0.6223], ["O", "8f", 0.132, 0.4374, 0.8728], ["O", "8f", 0.1351, 0.1662, 0.2949]]}}, "values": {"formation_energy_eV_per_atom": -0.025, "energy_above_hull_meV_per_atom": 123, "cohesive_energy_eV_per_atom": 2.92, "band_gap_eV": 2.41, "gap_is_direct": false, "least_direct_gap_eV": 2.43, "density_g_per_cm3": 2.39, "volume_Å3_per_atom": 12.63, "magnetic_order": "none", "dimensions_of_bonding": 0, "is_polar": false, "nearest_neighbours_Å": {"N–O": 1.12, "Cl–O": 1.44}, "neighbours": {"N": "2 O at 1.12 Å (180° apart)", "Cl": "4 O (2 at 1.44 and 2 at 1.46 Å)", "O1": "1 Cl at 1.46 Å", "O2": "1 Cl at 1.44 Å", "O3": "1 N at 1.12 Å"}, "lowest_mixture_of_other_formulas": [{"formula": "O2", "space_group": "C2/m", "share_of_atoms": 0.5, "formation_energy_eV_per_atom": -0.068, "structure_is_from": "the Materials Project"}, {"formula": "N2O4", "space_group": "Im-3", "share_of_atoms": 0.375, "formation_energy_eV_per_atom": -0.233, "structure_is_from": "the Materials Project"}, {"formula": "Cl2", "space_group": "Cmce", "share_of_atoms": 0.125, "formation_energy_eV_per_atom": -0.207, "structure_is_from": "the Materials Project"}], "energy_above_that_mixture_meV_per_atom": 123}, "measured": ["Measured: density 2.22 g/cm³ (solid).", "Measured: density 2.23 g/cm³ (monoclinic).", "Measured: density 2.2 g/cm³ (solid, single crystal).", "Measured: formation enthalpy 8.7 kcal/mol (solid, 298 K).", "Measured: formation enthalpy 8.7 kcal/mol, or 0.0472 eV/atom (solid, 298 K)."], "notes_on_the_results": {"notes": ["The strongest bonds, judged by their lengths, form separate ClO₄ and NO₂ groups, and the shortest contact between those is N–O at 2.52 Å.", "No moments survive from a start with parallel spins.", "The band gap is indirect, from a point near k = (0, 0.43, 0) to a point near k = (0.33, 0.04, −0.17). The least direct gap lies at a point near k = (0, 0.4, 0). Here k is in the reciprocal axes of the conventional cell."]}, "run_times": {"relaxation_and_ground_state": ["r²SCAN+rVV10 single point (16 atoms, 48 k-points, spin-polarised): 13 s on 4 vCPUs (AMD EPYC).", "r²SCAN+rVV10 relaxation, 2 runs (16 atoms): 9 s (216 k-points, 2 steps) and 10 s (48 k-points, 10 steps) on 16 vCPUs (AMD EPYC).", "r²SCAN+rVV10 single point with band energies, 2 runs (16 atoms, 48 k-points): 4 s (bands at 46 k-points) and 8 s (bands at 110 k-points) on 16 vCPUs (AMD EPYC).", "Together these used 9.1 vCPU-minutes."]}}